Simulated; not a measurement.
{"formula": "ZnV2O4", "space_group": "Cm", "property": "a calculation that gave no result", "of": {"calculation": "magnetocrystalline anisotropy", "settings": {"functional": "r2SCAN", "self-consistent": false}}, "method": {"name": "magnetocrystalline anisotropy, for the crystal as relaxed in r²SCAN+U (U = 1 eV on V)", "program": "dft"}, "notes": ["The remaining notes are on the crystal's structure and ground state.", "In our tests on oxides, the gap in r²SCAN with a U missed measured ones by 0.5 eV on average, and was about as often too wide as too narrow.", "r²SCAN+U can choose the wrong magnetic order, or give one to a crystal that really has none.", "With a U, an order of the d orbitals can distort a crystal far more than it really does."], "structure": {"cell": {"a": 10.318, "b": 5.943, "c": 5.945, "beta": 124.68}, "sites": [["Zn", "2a", 0, 0, 0], ["Zn", "2a", 0.3756, 0, 0.1257], ["V", "2a", 0.376, 0, 0.6326], ["V", "2a", 0.7542, 0, 0.26], ["V", "4b", 0.1278, 0.2474, 0.6302], ["O", "2a", 0.13, 0, 0.8544], ["O", "2a", 0.1337, 0, 0.4024], ["O", "2a", 0.6232, 0, 0.8663], ["O", "2a", 0.6251, 0, 0.3994], ["O", "4b", 0.3646, 0.2336, 0.8563], ["O", "4b", 0.3857, 0.2376, 0.3961]], "relaxed_in": "r²SCAN+U (U = 1 eV on V)", "starting_structure": "a calculated one from the Materials Project"}, "ground_state": {"method": "r²SCAN+U", "program": "dft", "energy_above_hull_meV_per_atom": 73, "magnetic_order": "antiferromagnetic"}, "notes_on_the_results": {"notes": ["The anisotropy is not settled, since the spins' response to spin–orbit coupling comes out unstable. An unstable response may be the method's fault, or the calculated collinear order may be no minimum.", "The remaining notes are on the crystal's structure and ground state.", "The crystal's structure is within 0.1 Å of space group R3m.", "The crystal's relaxation began in space group R3m with 14 atoms in the primitive cell, and didn't keep that symmetry.", "The crystal lies 73 meV per atom above another structure of this formula, one from the Materials Project in space group I4_1/a."]}, "run_times": {"this_calculation": ["r²SCAN single point with force-theorem magnetic anisotropy, stopped by an error, 3 runs (28 atoms, 32 k-points, spin-polarised): 69 s to 2.6 min each on 16 vCPUs (AMD EPYC), summing to 5.4 min."]}}